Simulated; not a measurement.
{"formula": "Sr4CoO6", "space_group": "R-3c", "property": "surface energy and band edges", "of": {"face": "(1 0 -1 1)", "termination": "half a plane of Co, with O at 0.39 Å beneath it as cut"}, "method": {"name": "r²SCAN+U (U = 2.3 eV on Co) on a slab", "program": "dft"}, "notes": ["The cut leaves half of one plane on each side, and a face that ends in a whole plane can have very different values.", "The cut breaks 21.7 Sr–O (2.43 to 2.70 Å) and 6.5 Co–O (1.95 to 1.96 Å) bonds per nm², for the two new faces together.", "In the slab, the orbitals that have a U started from the crystal's own filling. The free atoms were slightly shaken. The outer ions' other fillings weren't searched, and one may lie lower.", "The slab is bare and stoichiometric. A learned potential (PET-OMat) chose its cut and starting positions, from which r²SCAN+U relaxed it.", "The remaining notes are on the crystal's structure and ground state.", "In our tests on oxides, the gap in r²SCAN with a U missed measured ones by 0.5 eV on average, and was about as often too wide as too narrow.", "r²SCAN+U can choose the wrong magnetic order, or give one to a crystal that really has none."], "caution": "Some of these results are doubtful; see the notes after them.", "structure": {"cell": {"a": 9.593, "c": 11.82}, "sites": [["Sr", "6a", 0, 0, 0.25], ["Sr", "18e", 0.3703, 0, 0.25], ["Co", "6b", 0, 0, 0], ["O", "36f", 0.0244, 0.1777, 0.4048]], "relaxed_in": "r²SCAN+U (U = 2.3 eV on Co)", "starting_structure": "a guess, made by putting other elements into another crystal's structure, and relaxing or resizing it with learned potentials", "slab": {"atoms": 88, "thickness_A": 13.6, "surface_cell": {"a": 6.8, "b": 13.57, "gamma": 90.3}}}, "values": {"surface_energy_J_per_m2": null, "ionisation_energy_eV": null, "electron_affinity_eV": null}, "ground_state": {"method": "r²SCAN+U", "program": "dft", "energy_above_hull_meV_per_atom": 20, "magnetic_order": "ferromagnetic", "kind_of_order_is_decided_in_this_method": false}, "notes_on_the_results": {"notes": ["Those differ slightly, which adds to the error of any difference between the runs, and can by itself fail a check.", "The slab, or the cell that it's set against, may not have kept the crystal's state of spins and orbitals, since the slab has under a quarter of that cell's gap. So its figures are unreliable, and none is given as a value.", "The remaining notes are on the crystal's structure and ground state.", "The magnetic order is undecided, since the lowest states are too close to rank with confidence.", "The gap depends on the order: in r²SCAN+U and on the same k-points, another state, with opposed spins and no net moment, has a gap that is 0.12 eV wider."], "on_the_method": {"known_error": "None applies, since it gives no value."}}, "run_times": {"this_property": ["The learned potential PET-OMat, first guess at the structure, which DFT may not use (22 atoms): 10 s on 4 vCPUs (Intel Xeon).", "The learned potential PET-OMat, screening and relaxations of candidate slabs, 5 runs: from 49 s (at most 96 atoms, 1 face) to 7.2 min (at most 96 atoms, 10 faces) on 16 vCPUs (AMD EPYC), summing to 16 min.", "r²SCAN+U relaxation in a fixed cell, 11 runs (spin-polarised): from 53 s (22 atoms, 45 k-points, 5 steps) to 32 min (110 atoms, 12 k-points, cell with vacuum, 17 steps) on 16 vCPUs (Intel Xeon), summing to 83 min.", "r²SCAN+U single point, 18 runs (spin-polarised): from 13 s (22 atoms, 45 k-points) to 24 min (110 atoms, 9 k-points, cell with vacuum) on 16 vCPUs, summing to 82 min.", "r²SCAN+U single point (22 atoms, 36 k-points, spin-polarised): 51 s on 4 vCPUs (Intel Xeon).", "r²SCAN+U single point with band energies, 2 runs (110 atoms, bands at 17 k-points, spin-polarised, cell with vacuum): 12 min (15 k-points) and 15 min (9 k-points) on 16 vCPUs (Intel Xeon).", "r²SCAN+U single point with band energies (22 atoms, 3×3×3 k-mesh, bands at 1 k-point, spin-polarised): 29 s on 4 vCPUs (Intel Xeon).", "HSE06 single point with band energies (22 atoms, 3×3×3 k-mesh, bands at 2 k-points, spin-polarised): 89 s on 16 vCPUs (Intel Xeon).", "HSE06 single point, unfinished, 2 runs (66 atoms, spin-polarised, cell with vacuum): 10 h (6 k-points) and 20 h (4 k-points) on 16 vCPUs (Intel Xeon).", "r²SCAN+U relaxation in a fixed cell, with its SCF unconverged (66 atoms, 6 k-points, spin-polarised, cell with vacuum): 15 min on 16 vCPUs (Intel Xeon).", "r²SCAN+U relaxation in a fixed cell (66 atoms, 6 k-points, spin-polarised, cell with vacuum, 17 steps): 4.1 h on 32 vCPUs (Intel Xeon).", "r²SCAN+U single point, unfinished (110 atoms, 48 k-points, spin-polarised, cell with vacuum): 67 min on 32 vCPUs (Intel Xeon).", "HSE06 single point, with its SCF unconverged (66 atoms, 6 k-points, spin-polarised, cell with vacuum): 17 min on 16 vCPUs (Intel Xeon).", "Together these used 712 vCPU-hours.", "These runs were for 6 cuts of its faces together."]}}